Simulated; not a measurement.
{"formula": "Ba2RhPdIn6", "space_group": "Immm", "property": "electric field gradients and quadrupole couplings", "method": {"name": "r²SCAN", "program": "our DFT code", "known_error": "In our tests on 74 crystals, 83 quadrupole couplings of various elements lay typically 10% from the measured ones, and within 25% four times in five, though small ones can be far off."}, "notes": ["The gradients are for atoms at rest. Vzz is the tensor's principal value of largest size. A coupling is the size of eQVzz/h, for the isotope's tabulated quadrupole moment Q (Stone, IAEA, INDC(NDS)-0833, 2021). A site's number counts its element's sites in the structure's order.", "Spin–orbit coupling is left out, which can move the gradients at and beside In. In our tests it moved some heavy elements' by next to nothing, and Bi's in Bi₂Se₃ by over half.", "The gradient at Pd is what is left of large parts that cancel. In our repeats of gradients over 0.3 × 10²¹ V/m² that passed our other checks, our DFT code's and VASP's sizes differed by over a quarter at 3 of 36 sites of Pd and 12 of 55 of Pt."], "caution": "Some of these results are doubtful; see the notes after them.", "structure": {"cell": {"a": 7.368, "b": 7.393, "c": 10.329}, "sites": [["Ba", "4i", 0, 0, 0.2915], ["Rh", "2b", 0, 0.5, 0.5], ["Pd", "2d", 0.5, 0, 0.5], ["In", "4j", 0.5, 0, 0.249], ["In", "8n", 0.2157, 0.2133, 0]], "relaxed_in": "r²SCAN", "starting_structure": "a calculated one from the Alexandria database"}, "values": {"sites": {"Ba": {"Vzz_1e21_V_per_m2": 4.92, "asymmetry": 0.2, "isotope": "137Ba", "quadrupole_coupling_size_MHz": 28.1, "highest_NQR_line_MHz": 14.1}, "Rh": {"Vzz_1e21_V_per_m2": -0.92, "asymmetry": 0.86}, "Pd": {"Vzz_1e21_V_per_m2": -0.94, "asymmetry": 0.07, "isotope": "105Pd", "quadrupole_coupling_size_MHz": 15.0, "highest_NQR_line_MHz": 4.49}, "In1": {"Vzz_1e21_V_per_m2": -24.9, "asymmetry": 0.04, "Vzz_axis": "along c (along its bonds to Pd and Rh)", "isotope": "115In", "quadrupole_coupling_size_MHz": 465, "highest_NQR_line_MHz": 77.5}, "In2": {"Vzz_1e21_V_per_m2": -21.0, "asymmetry": 0.27, "Vzz_axis": "along its bonds to Pd and Rh", "isotope": "115In", "quadrupole_coupling_size_MHz": 392, "highest_NQR_line_MHz": 64.9}}}, "ground_state": {"method": "r²SCAN", "program": "our DFT code", "energy_above_hull_meV_per_atom": 111, "magnetic_order": "none"}, "notes_on_the_results": {"notes": ["By Löwdin's projections, In1's p orbital along the axis of Vzz holds 0.76 electrons, and the two across it 0.57 each on average; In2's p orbital along the axis of Vzz holds 0.76 electrons, and the two across it 0.60 each on average. These counts move charge from anions to cations, so they compare only between sites with like neighbours, and to about 0.03 electron. In our tests an imbalance of under 0.2 electron followed the gradient poorly.", "At Ba, Rh and Pd, a coarser mesh of k-points may change the gradient by up to a quarter, or by 0.04 × 10²¹ V/m² where it is small.", "Where the asymmetry is near 1, Vzz's sign and axis say little."]}, "run_times": {"this_property": ["Our DFT code, r²SCAN single point with electric field gradients, 2 runs (10 atoms): 18 s (9×9×9 k-mesh) and 26 s (11×11×11 k-mesh) on 16 vCPUs (AMD EPYC).", "Our DFT code, r²SCAN single point (10 atoms, 300 k-points): 74 s on 4 vCPUs (Intel Xeon).", "Together these used 17 vCPU-minutes."]}}